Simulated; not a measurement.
{"formula": "Tm(HCO2)3", "space_group": "R3m", "property": "Seebeck coefficient against doping and temperature", "of": {"carriers": "electrons"}, "method": {"name": "Boltzmann equation at a constant relaxation time, on r²SCAN's bands with spin–orbit coupling", "program": "VASP 6.6.1 and BoltzTraP2 26.3.1", "known_error": "In our only tests with gaps over 1 eV in r²SCAN, on three oxides and TiCoSb, whose gaps reach 2.2 eV, it fell short of all 14 measured coefficients, typically by a third."}, "notes": ["The bands are VASP's, with its own PAW files, since our DFT code can't give spin–orbit coupling with the PAW files that we made to hold 4f in the core. So their gap without the coupling can differ from the ground state's.", "BoltzTraP2 interpolated the bands from 161 k-points that symmetry leaves distinct, and misses further points near the edges by about 1 meV.", "Each mass is that of one parabolic band with as many electrons and the same conductivity or Seebeck coefficient.", "The values without an axis are for grains of all orientations side by side.", "While one sign of carrier conducts, the coefficient depends on how the relaxation time changes with energy, and not on its length. The second set of values has scattering in proportion to the density of states, which in doped crystals missed measurements by more, nearly always falling short, and sometimes had the wrong sign.", "Doping only moves the Fermi level in the static crystal's bands, which is crude at 10²¹ per cm³. Phonon drag and polarons are left out, and whether the crystal can be so doped or so heated isn't calculated.", "The remaining notes are on the crystal's structure and ground state.", "Tm is calculated as trivalent, with its 4f electrons held in the core, so their moment and levels are left out. Its PAW file is pslibrary's, regenerated with an added f projector that was set by agreement with VASP.", "Tm's empty 4f level may really lie below the conduction band, and narrow the gap.", "The gap in r²SCAN is usually too narrow, unless a real 4f level lies inside it."], "caution": "Some of these results are doubtful; see the notes after them.", "structure": {"cell": {"a": 10.248, "c": 3.908}, "sites": [["Tm", "3a", 0, 0, 0], ["H", "9b", 0.1613, 0.8387, 0.4809], ["C", "9b", 0.1794, 0.8206, 0.2134], ["O", "9b", 0.1302, 0.8698, 0.9833], ["O", "9b", 0.2497, 0.7503, 0.159]], "relaxed_in": "r²SCAN", "starting_structure": "a calculated one from the Materials Project"}, "values": {"net_doping_per_cm3": [1e+18, 1e+19, 1e+20, 1e+21], "seebeck_coefficient_microvolt_per_K": {"300 K": [-586, -389, -200, -62], "600 K": [-678, -480, -285, -116], "900 K": [-733, -535, -339, -158]}, "seebeck_coefficient_with_scattering_by_density_of_states_microvolt_per_K": {"300 K": [-531, -335, -154, -34], "600 K": [-623, -425, -232, -70], "900 K": [-674, -476, -280, -101]}, "seebeck_coefficient_by_axis_microvolt_per_K": {"a": {"300 K": [-587, -390, -201, -63], "600 K": [-680, -482, -287, -118], "900 K": [-736, -538, -342, -161]}, "c": {"300 K": [-583, -386, -197, -59], "600 K": [-673, -475, -280, -109], "900 K": [-725, -527, -330, -148]}}, "conductivity_over_relaxation_time_1e18_per_ohm_m_s": {"300 K": [0.021, 0.21, 2.1, 19], "600 K": [0.02, 0.2, 2.0, 18], "900 K": [0.018, 0.18, 1.8, 17]}, "conductivity_over_relaxation_time_by_axis_1e18_per_ohm_m_s": {"a": {"300 K": [0.023, 0.23, 2.3, 21], "600 K": [0.022, 0.22, 2.2, 20], "900 K": [0.02, 0.2, 2.0, 19]}, "c": {"300 K": [0.018, 0.18, 1.7, 15], "600 K": [0.016, 0.16, 1.6, 14], "900 K": [0.014, 0.14, 1.4, 13]}}, "fermi_level_above_the_conduction_band_bottom_eV": {"300 K": [-0.11, -0.05, 0.02, 0.16], "600 K": [-0.28, -0.16, -0.03, 0.15], "900 K": [-0.47, -0.29, -0.11, 0.12]}, "conductivity_mass_in_electron_masses": {"300 K": [1.3, 1.3, 1.3, 1.5], "600 K": [1.4, 1.4, 1.4, 1.6], "900 K": [1.5, 1.5, 1.5, 1.7]}, "seebeck_mass_in_electron_masses": {"300 K": [2.0, 2.1, 2.1, 2.1], "600 K": [2.1, 2.1, 2.1, 2.1], "900 K": [2.1, 2.1, 2.1, 2.2]}, "highest_power_factor_over_relaxation_time_1e10_W_per_m_K2_s": {"300 K": 9.3, "600 K": 25, "900 K": 42}, "doping_at_that_power_factor_per_cm3": {"300 K": 3e+20, "600 K": 7e+20, "900 K": 1e+21}, "seebeck_coefficient_at_that_power_factor_microvolt_per_K": {"300 K": -132, "600 K": -139, "900 K": -158}, "gap_of_these_bands_eV": 4.47}, "ground_state": {"method": "r²SCAN", "program": "our DFT code", "energy_above_hull_meV_per_atom": 132, "magnetic_order_without_4f_moments": "none"}, "notes_on_the_results": {"notes": ["The bands have a gap of 4.47 eV, against a gap of 4.48 eV without spin–orbit coupling. The 4f electrons of Tm are held in the core. That leaves out their moments, which would scatter the carriers, and their levels, which may lie in the gap and trap them.", "Within 0.3 eV of their bottom, the conduction bands have minima at the zone-boundary point k = (0, 1, 0.5) (one valley, shared by 2 bands). Here k is in the reciprocal axes of the conventional cell. Valleys with a barrier of under 15 meV between them count as one.", "The highest power factor is sought among the dopings of 10¹⁷ to 10²¹ per cm³ that give the coefficient the carriers' own sign, and leave the Fermi level within 0.5 eV of the gap. At 900 K it is still rising at one of those limits."]}, "run_times": {"this_property": ["VASP, r²SCAN single point, 2 runs (13 atoms): 39 s (45 k-points, light settings) and 89 s (200 k-points) on 4 vCPUs (AMD EPYC).", "VASP, r²SCAN single point with band energies (13 atoms, 112 k-points, bands at 119 k-points): 5.0 min on 4 vCPUs (AMD EPYC).", "VASP, r²SCAN+SOC single point with band energies, 2 runs (13 atoms, 112 k-points): 6.7 min (bands at 60 k-points) and 10 min (bands at 133 k-points) on 16 vCPUs (Intel Xeon).", "BoltzTraP2, band interpolation and Boltzmann transport (13 atoms, 18 bands, 161 irreducible k-points): 7 s on 4 vCPUs (AMD EPYC).", "BoltzTraP2, band interpolation and search for valleys (13 atoms, 18 bands, 161 irreducible k-points): 5 s on 4 vCPUs (AMD EPYC).", "Together these used 5.0 vCPU-hours."]}}